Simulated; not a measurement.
{"formula": "Na2ReN3", "space_group": "Cmc2_1", "property": "relaxed structure and formation energy", "method": {"name": "r²SCAN", "program": "our DFT code", "known_error": "On compounds other than oxides and halides in our tests, it missed measured formation enthalpies by 0.06 eV per atom and volumes by 1.6% on average. Its competing phases and elements may have used any of our builds. Put on one zero, their energies agreed within 0.13 meV per atom in nine of ten, but about one magnetic run in fifty ended in another state."}, "notes": ["A learned potential took the relaxation's first steps, and DFT finished it. No distortion of lower symmetry was looked for, except any that an order of spins or orbitals brings, so the crystal may be unstable against one.", "The values with spin–orbit coupling rest on a further run, with no atom moved. All the others leave it out. In our tests on six compounds, our DFT code and VASP differed by 0.01 eV per atom on average in the coupling's effect on the formation energy.", "The hull is built from a list of measured and predicted phases of these elements, in the same method. Most of those were relaxed by a learned potential and then loosely by DFT, which in a few left the potential's cell as it was.", "In our tests the cohesive energies of 22 transition metals missed by 0.4 eV per atom on average, and a compound carries its elements' errors in proportion.", "A label such as N1 counts that element's sites, in the structure's order.", "The formation energy is relative to bcc Na, hcp Re and N₂ molecules.", "Our list of phases has no other structure of this formula, so none was compared.", "The gap in r²SCAN is typically 20 to 30% too narrow, by our tests.", "With spin–orbit coupling a gap in r²SCAN is usually too narrow, so it needn't be nearer the real one than the gap without."], "values": {"formation_energy_eV_per_atom": -0.408, "energy_above_hull_meV_per_atom": 26, "cohesive_energy_eV_per_atom": 4.42, "band_gap_eV": 1.94, "gap_is_direct": false, "least_direct_gap_eV": 2.05, "density_g_per_cm3": 4.76, "volume_Å3_per_atom": 15.94, "magnetic_order": "none", "formation_energy_with_spin_orbit_eV_per_atom": -0.395, "band_gap_with_spin_orbit_eV": 1.8, "least_direct_gap_with_spin_orbit_eV": 1.94, "dimensions_of_bonding": 3, "is_polar": true, "nearest_neighbours_Å": {"Re–N": 1.75, "Na–N": 2.38}, "neighbours": {"Na": "5 N (4 at 2.38 to 2.49 and 1 at 3.09 Å) [distorted NaN₅ trigonal bipyramid]", "Re": "4 N (2 at 1.75, 1 at 1.88 and 1 at 1.89 Å) [ReN₄ tetrahedron]", "N1": "2 Re at 1.88 and 1.89 Å (127° apart) and 2 Na at 2.44 Å", "N2": "1 Re at 1.75 Å and 4 Na (3 at 2.38 to 2.49 and 1 at 3.09 Å)"}, "shortest_distances_of_other_pairs_Å": {"Re–Re": 3.38, "Na–Re": 3.41, "Na–Na": 3.45}, "lowest_mixture_of_other_formulas": [{"formula": "Na7Re2N7", "space_group": "P1", "share_of_atoms": 0.533, "formation_energy_eV_per_atom": -0.441, "structure_is_from": "our own calculations"}, {"formula": "NaReN2", "space_group": "P6_3/mmc", "share_of_atoms": 0.4, "formation_energy_eV_per_atom": -0.493, "structure_is_from": "our own calculations"}, {"formula": "N2", "space_group": "Pa-3", "share_of_atoms": 0.067, "formation_energy_eV_per_atom": -0.016, "structure_is_from": "the Materials Project"}], "energy_above_that_mixture_meV_per_atom": 26}, "structure": {"cell": {"a": 10.823, "b": 6.408, "c": 5.517}, "sites": [["Na", "8b", 0.1639, 0.1622, 0], ["Re", "4a", 0, 0.3481, 0.4812], ["N", "4a", 0, 0.3941, 0.1427], ["N", "8b", 0.1316, 0.2027, 0.5554]], "relaxed_in": "r²SCAN", "before_relaxation": {"source": "a calculated one from the Alexandria database", "space_group": "Cmc2_1", "cell": {"a": 10.933, "b": 6.462, "c": 5.633}, "sites": [["Na", "8b", 0.1638, 0.1626, 0], ["Re", "4a", 0, 0.3493, 0.4863], ["N", "4a", 0, 0.3951, 0.1509], ["N", "8b", 0.1318, 0.2024, 0.5598]]}}, "notes_on_the_results": {"notes": ["Through its 5 N, Na shares edges with 4 Na and 1 Re, and corners with 5 Na (Na–N–Na 93 to 162°) and 4 Re. Through its 4 N, Re shares edges with 2 Na, and corners with 8 Na and 2 Re (Re–N–Re 127°).", "No moments survive from a start with parallel spins.", "The band gap is indirect, from a point near k = (0, 0.6, 0) to Γ. The least direct gap lies at a point near k = (1, 0.08, 0). Here k is in the reciprocal axes of the conventional cell."]}, "run_times": {"relaxation_and_ground_state": ["The learned potential PET-MAD, first guess at the structure, which DFT may not use (12 atoms): 11 s on 4 vCPUs (Intel Xeon).", "Our DFT code, r²SCAN single point, 3 runs (12 atoms): from 5 s (36 k-points) to 18 s (192 k-points) on 4 vCPUs (Intel Xeon), summing to 39 s.", "Our DFT code, r²SCAN relaxation (12 atoms, 48 k-points, 7 steps): 26 s on 4 vCPUs (Intel Xeon Platinum 8259CL).", "Our DFT code, r²SCAN single point with band energies, 3 runs (12 atoms, 48 k-points): from 10 s (bands at 59 k-points) to 17 s (bands at 23 k-points) on 4 vCPUs, summing to 41 s.", "Our DFT code, r²SCAN+SOC single point with band energies (12 atoms, 36 k-points, bands at 12 k-points): 13 s on 4 vCPUs (Intel Xeon 6975P-C).", "Our DFT code, r²SCAN+SOC single point with band energies (12 atoms, 36 k-points, with a search for the band edges over many further k-points): 19 s on 16 vCPUs (Intel Xeon).", "Together these used 14 vCPU-minutes."]}}